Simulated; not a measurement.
{"formula": "CaCo2AsP", "space_group": "I4mm", "property": "relaxed structure and formation energy", "method": {"name": "r²SCAN", "program": "dft", "known_error": "On magnetic metals in our tests, it missed measured formation enthalpies by 0.08 eV per atom and volumes by 2% on average. Its competing phases and elements may have used any of our builds. Put on one zero, their energies agreed within 0.13 meV per atom in nine of ten, but about one magnetic run in fifty ended in another state."}, "notes": ["A learned potential took the relaxation's first steps, and DFT finished it. No distortion of lower symmetry was looked for, except any that an order of spins or orbitals brings, so the crystal may be unstable against one.", "The hull is built from a list of measured and predicted phases of these elements, in the same method. Most of those were relaxed by a learned potential and then loosely by DFT, which in a few left the potential's cell as it was.", "In our tests the cohesive energies of 22 transition metals missed by 0.4 eV per atom on average, and a compound carries its elements' errors in proportion.", "The states at the Fermi level are averaged over about 0.1 eV.", "Our list of phases has no other structure of this formula, so none was compared.", "r²SCAN puts the magnetic metals Cr, Fe and Co too low in energy beside many of their compounds, so one that has been made can seem unstable, most of all where that element is among its competing phases. In our tests, the formation energies of CoSb, Co₂P, Zr₂Co, HfCo₂, FeGe, FeSi and Cr₃Si lay about 0.1 to 0.2 eV per atom above measured ones, but those of Pt's alloys with Cr or Fe (CrPt₃, FePt, FePt₃ and Fe₃Pt) lay about as far below.", "r²SCAN can give a metal moments that are too large, or that the real one lacks, and can choose the wrong order."], "values": {"formation_energy_eV_per_atom": -0.726, "energy_above_hull_meV_per_atom": 63, "cohesive_energy_eV_per_atom": 4.28, "band_gap_eV": 0.0, "states_at_fermi_level_per_eV_per_atom": 0.43, "unenhanced_sommerfeld_coefficient_mJ_per_K2_per_mol_of_atoms": 1.02, "density_g_per_cm3": 5.79, "volume_Å3_per_atom": 15.14, "magnetic_order": "ferromagnetic", "kind_of_order_is_decided_in_this_method": true, "net_moment_μB_per_formula_unit": 1.49, "dimensions_of_bonding": 3, "is_polar": true, "nearest_neighbours_Å": {"Co–P": 2.2, "Co–As": 2.32, "Ca–As": 3.06}, "neighbours": {"Ca": "4 As at 3.06 Å, 4 Co at 3.09 Å and 4 P at 3.09 Å [distorted CaAs₄P₄ cube; 1 more P at 3.57 Å]", "Co": "2 P at 2.20 Å, 2 As at 2.32 Å and 4 Co at 2.77 Å [CoP₂As₂ tetrahedron, angles 104 to 125°]", "As": "4 Co at 2.32 Å, 1 P at 2.69 Å and 4 Ca at 3.06 Å", "P": "4 Co at 2.20 Å, 1 As at 2.69 Å and 4 Ca at 3.09 Å"}, "shortest_distances_of_other_pairs_Å": {"Ca–Ca": 3.91}, "lowest_mixture_of_other_formulas": [{"formula": "Co2P", "space_group": "Fm-3m", "share_of_atoms": 0.6, "formation_energy_eV_per_atom": -0.455, "structure_is_by_analogy": true}, {"formula": "CaAs", "space_group": "P-62m", "share_of_atoms": 0.4, "formation_energy_eV_per_atom": -1.288, "structure_is_from": "the Materials Project"}], "energy_above_that_mixture_meV_per_atom": 63}, "structure": {"cell": {"a": 3.913, "c": 9.888}, "sites": [["Ca", "2a", 0, 0, 0], ["Co", "4b", 0, 0.5, 0.2413], ["As", "2a", 0, 0, 0.3671], ["P", "2a", 0, 0, 0.6391]], "relaxed_in": "r²SCAN", "before_relaxation": {"source": "a calculated one from the Open Quantum Materials Database", "space_group": "I4mm", "cell": {"a": 3.914, "c": 9.875}, "sites": [["Ca", "2a", 0, 0, 0], ["Co", "4b", 0, 0.5, 0.2413], ["As", "2a", 0, 0, 0.3714], ["P", "2a", 0, 0, 0.6358]]}}, "notes_on_the_results": {"notes": ["Through its 4 P, Ca shares edges with 4 Ca, and corners with 4 Ca (Ca–P–Ca 127°). That count leaves out Co and As.", "The formation energy is relative to fcc Ca, ferromagnetic fcc Co (lower in r²SCAN than its usual form), black As (not its usual form) and black P (measured enthalpies usually start from red P or else from white P, which lies higher).", "The Co₂P in the mixture lies 50 meV per atom below a measured form, which is in space group Pnma (COD 9009202)."]}, "run_times": {"relaxation_and_ground_state": ["The learned potential PET-OMat, first guess at the structure, which DFT may not use (5 atoms): 8 s on 4 vCPUs (AMD EPYC).", "r²SCAN single point, 10 runs: from 6 s (5 atoms, 400 k-points, light settings) to 23 s (5 atoms, 1,200 k-points, spin-polarised) on 4 vCPUs (AMD EPYC), summing to 2.2 min.", "r²SCAN single point, 5 runs (spin-polarised): from 12 s (10 atoms, 600 k-points) to 22 s (20 atoms, 128 k-points, light settings) on 16 vCPUs (AMD EPYC), summing to 94 s.", "r²SCAN relaxation (5 atoms, 512 k-points, spin-polarised, 6 steps): 17 s on 4 vCPUs (AMD EPYC).", "r²SCAN relaxation, 2 runs (10 atoms, spin-polarised): 15 s (600 k-points, 5 steps) and 21 s (256 k-points, 7 steps) on 16 vCPUs (AMD EPYC).", "r²SCAN single point (5 atoms, 400 k-points, spin-polarised, light settings): 29 s on 4 vCPUs (AMD EPYC).", "r²SCAN single point with band energies (5 atoms, 1,200 k-points, bands at 284 k-points, spin-polarised): 15 s on 16 vCPUs (AMD EPYC).", "Together these used 51 vCPU-minutes."]}}